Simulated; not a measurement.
{"material": "amorphous Ta₆₇Ge₃₃ oxide", "nominal_atomic_percent": {"Ge": 9.9, "O": 70.01, "Ta": 20.09}, "how_its_cells_were_made": "The learned potential PET-MAD-S 1.6 cooled 6 melts of about 100 atoms (starting temperature 4100 to 4400 K) at 91 to 97 K/ps, with its pressure corrected to DFT's, to 45% of their starting temperature, and then to 300 K in a few ps. VASP, in r²SCAN+rVV10 without spin, then relaxed each glass's atoms and volume at 0 K. Springs kept the hot anions from pairing. So fast a quench leaves more disorder than a real glass has, and the composition may really crystallise or unmix.", "cell": "Number 3 of 6. One cell's values scatter about the glass's.", "atoms_in_the_cell": {"Ge": 10, "O": 70, "Ta": 20}, "structure": {"method": "A learned potential's quench, last relaxed in r²SCAN+rVV10 by our DFT code.", "cubic_cell_side_angstrom": 11.351, "positions_angstrom": {"Ge": [[3.15, 9.57, 9.76], [8.39, 2.79, 3.47], [4.81, 0.16, 6.28], [7.21, 5.6, 3.78], [0.1, 2.09, 3.53], [8.77, 8.07, 5.04], [7.82, 10.54, 10.8], [4.26, 2.21, 1.84], [4.33, 9.4, 4.24], [4.86, 7.05, 2.47]], "O": [[10.51, 8.04, 5.21], [9.88, 2.31, 4.24], [2.13, 1.14, 10.26], [4.88, 9.83, 5.84], [1.22, 6.76, 10.91], [3.62, 3.67, 5.99], [4.13, 8.14, 9.45], [1.26, 3.25, 4.2], [4.81, 8.2, 1.16], [7.12, 2.5, 4.61], [8.17, 9.04, 6.36], [6.18, 0.58, 7.34], [10.86, 8.31, 0.41], [8.91, 1.08, 8.16], [9.22, 6.67, 7.25], [6.9, 2.48, 9.55], [5.88, 4.85, 4.6], [7.87, 9.92, 9.19], [7.98, 4.12, 0.22], [5.01, 1.21, 4.9], [0.46, 0.49, 8.3], [10.37, 10.21, 10.09], [6.79, 7.56, 8.3], [11.35, 5.28, 6.35], [10.51, 8.77, 7.97], [0.19, 6.67, 8.71], [5.46, 9.94, 3.01], [8.45, 3.42, 6.94], [10.79, 9.86, 2.55], [8.03, 6.5, 5.0], [1.48, 9.13, 9.59], [1.69, 7.86, 6.5], [1.43, 0.22, 1.31], [0.02, 2.42, 1.83], [4.44, 5.02, 9.7], [10.35, 5.32, 11.08], [8.39, 4.5, 3.1], [3.58, 2.52, 8.63], [4.25, 3.18, 3.34], [5.79, 3.22, 7.05], [8.44, 5.04, 9.12], [4.34, 7.67, 4.03], [1.44, 3.74, 10.78], [3.17, 0.67, 6.6], [4.23, 0.51, 1.83], [5.04, 5.89, 7.46], [1.75, 8.49, 2.1], [6.14, 10.74, 11.31], [6.51, 6.5, 2.48], [2.34, 4.91, 7.78], [6.57, 6.42, 10.6], [10.89, 4.09, 8.68], [1.19, 5.3, 1.99], [2.38, 5.38, 4.6], [3.35, 10.04, 0.07], [5.58, 2.63, 0.76], [3.83, 5.68, 2.16], [2.82, 10.16, 3.8], [8.37, 8.78, 3.5], [8.43, 0.83, 10.83], [10.63, 7.15, 2.62], [8.44, 9.69, 0.8], [8.03, 1.96, 1.95], [0.68, 0.5, 3.94], [9.17, 7.52, 9.84], [10.9, 1.78, 10.63], [1.36, 2.55, 6.99], [8.6, 7.02, 1.09], [3.46, 10.85, 8.67], [2.67, 2.87, 1.49]], "Ta": [[7.29, 2.06, 7.82], [2.35, 1.12, 8.24], [4.87, 10.15, 1.19], [11.19, 8.32, 9.84], [7.37, 2.42, 0.21], [1.63, 4.14, 6.11], [9.48, 4.82, 7.64], [8.38, 5.99, 10.93], [0.74, 7.11, 1.47], [5.33, 3.1, 5.11], [0.06, 7.33, 6.75], [0.47, 5.12, 10.03], [4.12, 4.24, 7.98], [1.22, 10.46, 2.75], [2.57, 4.54, 2.99], [10.31, 0.56, 9.36], [5.29, 6.7, 9.17], [8.42, 8.39, 8.13], [1.2, 1.98, 0.29], [9.44, 8.59, 1.97]]}}, "density": {"method": "The volume that VASP's r²SCAN+rVV10 gave after the learned potential's quench.", "known_error": "It was 4% from the measured density (root mean square) in 45 oxide glasses and dense films.", "g_per_cm3": 6.21}, "thermal_conductivity": {"method": "Calculated by the harmonic theory of Allen and Feldman, in r²SCAN+rVV10 without spin, by our plane-wave PAW DFT code. That relaxed the cell's atoms again at its volume, to 0.003 eV/Å, and found its force constants by perturbation theory, at 500 eV and Γ. They were interpolated to 4×4×4 wavevectors, with the long-ranged forces of the Born charges. A mode's diffusivity sums its couplings to the others by the heat flux, and we gave that sum's delta function a Gaussian's standard deviation of 1.1 meV, which is four spacings of the lower half of the modes. The modes have Bose–Einstein statistics, and the structure is frozen at every temperature. Anharmonicity, the long free paths of sound waves, any electrons' heat and a film's interfaces are left out.", "known_error": "It usually reads low, and it failed its check on films. For about 55 bulk oxide glasses at room temperature, it gave a median 0.8 of the measured value, and 0.65 to 1.1 for eight in ten. About a quarter of those were measured as diffusivities, which we multiplied by our own heat capacities. For 19 oxide and nitride films the median was 0.8 too, but that range was 0.5 to 1.6, and it predicted the changes between one laboratory's films no better than assuming none. In–Zn and In–Ga–Zn oxides read 0.45 to 0.75, and no oxide of Hf or Zr could be checked. Other temperatures are nearly unchecked, and the cold values can be much lower still, as Si₃N₄'s was at 100 K.", "at_300_k_w_per_m_k": 0.577, "along_x_y_and_z_at_300_k_w_per_m_k": [0.609, 0.588, 0.536], "by_temperature_w_per_m_k": {"100 K": 0.32, "150 K": 0.419, "200 K": 0.488, "250 K": 0.539, "300 K": 0.577, "400 K": 0.63, "500 K": 0.663, "600 K": 0.683}}, "dielectric_response": {"method": "Perturbation theory in r²SCAN+rVV10 by our DFT code, on a shifted 2×2×2 mesh, with the ions' part from the harmonic modes at Γ. One soft mode can dominate that part in a cell.", "known_error": "These weren't themselves checked against measurements. In 356 oxide cells both constants were a median 2% above those of a method in VASP, whose static constant erred by about 25% against measured oxides. That one was 1.6 to 1.8 times too high for five of nine films with much La or Zr, and only 0.4 to 0.6 of the four highest measured constants, those of Nb₂O₅, SrTa₂O₆, LaLuO₃ and a bismuth borate.", "electronic_dielectric_constant": 3.6, "static_dielectric_constant": 12.0, "mean_born_charges_e": {"Ge": 3.9, "O": -2.18, "Ta": 5.69}}, "run_times": ["r²SCAN+rVV10 relaxation, perturbation theory with a field and Allen–Feldman sums in our DFT code (100 atoms): 715 s on 16 vCPUs (AMD EPYC)."]}